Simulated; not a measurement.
{"formula": "BaAgPuTe3", "space_group": "Cmcm", "property": "electric field gradients and quadrupole couplings", "method": {"name": "r²SCAN+rVV10", "program": "our DFT code", "known_error": "In our tests on 74 crystals, none a known magnet or with a U, 83 quadrupole couplings lay typically 10% from the measured ones, but small ones can be far off, and in four salts with nearly degenerate d orbitals Fe's Mössbauer splittings were mostly 1.6 to 3 times too large."}, "notes": ["The gradients are for atoms at rest. Vzz is the tensor's principal value of largest size. A coupling is the size of eQVzz/h, for the isotope's tabulated quadrupole moment Q (Stone, IAEA, INDC(NDS)-0833, 2021). A site's number counts its element's sites in the structure's order.", "Spin–orbit coupling is left out, which can move the gradients at and beside Pu and Te. In our tests it moved some heavy elements' by next to nothing, and Bi's in Bi₂Se₃ by over half.", "The gradients are those of the magnetic state, whose order, uneven filling of the orbitals or slight distortion can give a site a gradient or an asymmetry that the structure's symmetry forbids. Where it makes a site's atoms differ, the largest is given. An NQR line leaves out the hyperfine field of that order, which would split it.", "The remaining notes are on the crystal's structure and ground state.", "A partly filled 5f shell has several states in r²SCAN, and a calculation can end in one that is up to 0.1 eV per atom above the lowest, with another gap and another ranking of the magnetic orders.", "r²SCAN+rVV10 can choose the wrong magnetic order, or give one to a crystal that really has none."], "caution": "Some of these results are doubtful; see the notes after them.", "values": {"sites": {"Ag": {"Vzz_1e21_V_per_m2": 1.74, "asymmetry": 0.99}, "Ba": {"Vzz_1e21_V_per_m2": -2.53, "asymmetry": 0.08, "Vzz_axis": "along a", "isotope": "137Ba", "quadrupole_coupling_size_MHz": 14.4, "highest_NQR_line_MHz": 7.22}, "Pu": {"Vzz_1e21_V_per_m2": null}, "Te1": {"Vzz_1e21_V_per_m2": -15.1, "asymmetry": 0.6}, "Te2": {"Vzz_1e21_V_per_m2": 14.4, "asymmetry": 0.13}}}, "structure": {"cell": {"a": 4.545, "b": 15.076, "c": 11.506}, "sites": [["Ag", "4c", 0, 0.4696, 0.25], ["Ba", "4c", 0, 0.7544, 0.25], ["Pu", "4a", 0, 0, 0], ["Te", "4c", 0, 0.0813, 0.25], ["Te", "8f", 0, 0.3597, 0.0544]], "relaxed_in": "r²SCAN+rVV10", "starting_structure": "a calculated one from the Alexandria database"}, "ground_state": {"method": "r²SCAN+rVV10", "program": "our DFT code", "energy_above_hull_meV_per_atom": 0, "magnetic_order": "ferromagnetic", "kind_of_order_is_decided_in_this_method": false}, "repeats": [{"of": "a calculation of field gradients", "report": ["Where the record gives no value, any figure that this repeat has for it isn't a value either.", "Electric field gradients at Ba, by VASP in r²SCAN+rVV10, for the crystal at rest. Vzz is the tensor's principal value of largest size, in 10²¹ V/m², and η its asymmetry. C_Q is the size of eQVzz/h, for ¹³⁷Ba, which has spin 3/2 and Q = +236 mb. Every atom is held where it was in our DFT code's calculation of the field gradients.", "Ba: Vzz = −2.51 along a and η = 0.02, so ¹³⁷Ba has C_Q = 14.3 MHz and its NQR line at 7.16 MHz.", "Vzz at other sites: Ag −1.78 (with η = 0.93, so of unsure sign), Pu +7.71, Te1 −14.2, Te2 +14.5. Vzz at Pu is unsure, since the f shell may be partly filled, and this calculation can't be relied on for which of its orbitals are filled.", "Spin–orbit coupling is left out, which can move the gradients at and beside Pu and Te.", "In our tests in r²SCAN, gradients of over 10²¹ V/m² differed between the two codes by 2.5% in the median, and by 14% or more at one site in ten.", "The number of sites follows from the structure, which the repeat holds, so it isn't checked."]}], "notes_on_the_results": {"notes": ["In 10²¹ V/m², Vzz comes out as +8.96 (asymmetry 0.20) at Pu. That isn't given as a value, since the f shell may be partly filled, and this calculation can't be relied on for which of its orbitals are filled.", "Where the asymmetry is near 1, Vzz's sign and axis say little.", "The remaining notes are on the crystal's structure and ground state.", "The ground state's moments on plutonium are the spins alone, without the orbital moments that spin–orbit coupling brings. The real moments on plutonium, and their order, may be quite different, or they may vanish.", "The magnetic order is undecided, since the lowest states are too close to rank with confidence.", "The gap depends on the order: in r²SCAN+rVV10 and on the same k-points, another state, with opposed spins and no net moment, has a gap that is 0.12 eV wider.", "In r²SCAN+rVV10, a gap as narrow as this crystal's is often half the real one, or less."]}, "run_times": {"this_property": ["Our DFT code, r²SCAN+rVV10 single point with electric field gradients (12 atoms, 120 k-points, spin-polarised): 1.9 min on 16 vCPUs (Intel Xeon)."]}}